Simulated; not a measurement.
{"formula": "KH4F5", "space_group": "I4_1/a", "property": "point defect", "of": {"defect": "K vacancy"}, "method": {"name": "HSE06 supercell at one k-point, with the atoms held where r²SCAN left them after a search in PBEsol, and corrected for its size", "program": "VASP 6.6.1, with our DFT code for the band gap and the permittivities, and pydefect 0.10.1 for the correction", "known_error": "This sort of defect wasn't checked systematically, but donors' levels deeper than 0.1 eV were 0.3 eV from measured ones on average, and anion vacancies' 0.5 eV; it binds localised holes less deeply than our study in r²SCAN, by up to 2 eV in the widest gaps."}, "notes": ["Charges from +1 to −1 were calculated, in a supercell of 100 atoms whose images lie 11.7 Å apart. There, at one mean-value k-point, away from Γ, VASP relaxed five defect structures with PBEsol, and then, with r²SCAN, the best at each charge that the defect held. A relaxation stops, often at its first step in the second functional, once it is predicted to gain under 4 meV more in the first or 8 meV in the second, and that gain is counted. One that runs out of steps may have up to 50 meV left. The size correction (after Kumagai and Oba) uses a static permittivity of 3.5 to 3.9 by axis.", "Only the nearest neighbours are listed, so longer bonds may be left out.", "The remaining notes are on the crystal's structure and ground state.", "The gap of a halide in r²SCAN is typically 25 to 35% too narrow, by our tests."], "caution": "Some of these results are doubtful; see the notes after them.", "values": {"host_band_gap_eV": 9.95, "stable_charges": [0, -1], "further_charges_may_be_stable": true, "transition_levels": [{"charges": "0/-1", "above_valence_band_eV": 1.99, "below_conduction_band_eV": 7.96}]}, "structure": {"origin_choice": 2, "cell": {"a": 6.215, "c": 12.791}, "sites": [["K", "4a", 0, 0.25, 0.125], ["H", "16f", 0.1218, 0.0961, 0.6885], ["F", "4b", 0, 0.25, 0.625], ["F", "16f", 0.2045, 0.4927, 0.2714]], "relaxed_in": "r²SCAN", "starting_structure": "a measured one from the Crystallography Open Database"}, "ground_state": {"method": "r²SCAN", "program": "our DFT code", "energy_above_hull_meV_per_atom": 0, "magnetic_order": "none"}, "notes_on_the_results": {"notes": ["VASP then ran HSE06 on two of the defect's structures and on the perfect cell, with the atoms held. Those are the states that were stable in r²SCAN or might become so, and the hybrid hasn't tested any other charge. The valence-band top is the perfect cell's highest level, moved by r²SCAN's step from its k-point to the true top, and the gap of 9.9 eV is HSE06's by our DFT code.", "As the Fermi level rises through the gap, the defect's charge goes from 0 to −1. (0/−1) lies 1.99 eV above the valence-band top and 7.96 eV below the conduction-band bottom. No positive state was found to be stable in the gap (but no starting structure put a second hole into the first one's distortion).", "Counting from the valence-band top, the study from r²SCAN's energies, in the same gap, has (0/−1) at 3.94 eV. That study's energy at a charge of 0 isn't plain r²SCAN's, whose self-interaction tends to spread a carrier. The trapped hole's energy is taken from its orbital, as calculated in the same structure without that carrier.", "At a charge of −1, its 8 nearest F (at first 2.72 Å away) move about 0.2 Å outwards, and its 8 nearest H (at first 3.29 Å away) move about 0.05 Å outwards. At a charge of 0, with one unpaired electron and 98% of the atoms' spin on two F, one F atom nearby moves 1.6 Å, and then has 1 H at 1.14 Å.", "With self-interaction taken out, the study in r²SCAN traps a hole 3.94 eV from the valence-band top, at a charge of 0. Methods can differ by half an eV or more on such a carrier, even on one structure.", "HSE06 often makes so wide a gap too narrow, by a few tenths of an eV or, in the widest, by over 2 eV, so levels may lie further from one edge or both than is given, and one just inside the true gap may be missed.", "The remaining notes are on the crystal's structure and ground state.", "Its volume ends 8% smaller than in the measured structure from which it began, which is beyond the usual error."]}, "run_times": {"this_property": ["Our DFT code, r²SCAN single point, 2 runs (20 atoms): 7 s (36 k-points) and 15 s (144 k-points) on 4 vCPUs (AMD EPYC).", "Our DFT code, HSE06 single point with band energies (20 atoms, 3×3×3 k-mesh, bands at 1 k-point): 23 s on 16 vCPUs (AMD EPYC).", "Our DFT code, r²SCAN single point with band energies (20 atoms, 75 k-points, bands at 4 k-points): 7 s on 4 vCPUs (AMD EPYC).", "Our DFT code, r²SCAN DFPT Γ-point phonons, permittivity and Born charges with their ground state (20 atoms, 36 k-points, further k-points of its own for the field's response): 20 s on 16 vCPUs (AMD EPYC).", "pydefect, finite-size charge corrections, 16 runs: 2 to 3 s each on 4 vCPUs (AMD EPYC), summing to 36 s.", "Its runs, timed or not, include those on the perfect crystal, and the semilocal search for the defect's structures."]}}